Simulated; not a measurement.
{"formula": "Mn4Ni15Sb", "space_group": "P4/mmm", "property": "electric field gradients and quadrupole couplings", "method": {"name": "r²SCAN", "program": "our DFT code", "known_error": "In our tests on 74 crystals, none a known magnet or with a U, 83 quadrupole couplings lay typically 10% from the measured ones, but small ones can be far off, and in four salts with nearly degenerate d orbitals Fe's Mössbauer splittings were mostly 1.6 to 3 times too large."}, "notes": ["The gradients are for atoms at rest. Vzz is the tensor's principal value of largest size. A coupling is the size of eQVzz/h, for the isotope's tabulated quadrupole moment Q (Stone, IAEA, INDC(NDS)-0833, 2021). A site's number counts its element's sites in the structure's order.", "Spin–orbit coupling is left out, which can move the gradients at and beside Sb. In our tests it moved some heavy elements' by next to nothing, and Bi's in Bi₂Se₃ by over half.", "The gradients are those of the magnetic state, whose order, uneven filling of the orbitals or slight distortion can give a site a gradient or an asymmetry that the structure's symmetry forbids. Where it makes a site's atoms differ, the largest is given. An NQR line leaves out the hyperfine field of that order, which would split it.", "The remaining notes are on the crystal's structure and ground state.", "r²SCAN can give a metal moments that are too large, or that the real one lacks, and can choose the wrong order."], "caution": "Some of these results are doubtful; see the notes after them.", "values": {"sites": {"Mn1": {"Vzz_1e21_V_per_m2": 0.13, "asymmetry": 0.0, "isotope": "55Mn", "quadrupole_coupling_size_MHz": 1.04, "highest_NQR_line_MHz": 0.311}, "Mn2": {"Vzz_1e21_V_per_m2": -0.07, "asymmetry": 0.0, "isotope": "55Mn", "quadrupole_coupling_size_MHz": 0.57, "highest_NQR_line_MHz": 0.171}, "Ni1": {"Vzz_1e21_V_per_m2": -4.25, "asymmetry": 0.0, "isotope": "61Ni", "quadrupole_coupling_size_MHz": 16.6, "highest_NQR_line_MHz": 8.32}, "Ni2": {"Vzz_1e21_V_per_m2": 1.05, "asymmetry": 0.7, "isotope": "61Ni", "quadrupole_coupling_size_MHz": 4.11, "highest_NQR_line_MHz": 2.22}, "Ni3": {"Vzz_1e21_V_per_m2": 1.49, "asymmetry": 0.0, "isotope": "61Ni", "quadrupole_coupling_size_MHz": 5.83, "highest_NQR_line_MHz": 2.92}, "Ni4": {"Vzz_1e21_V_per_m2": 1.08, "asymmetry": 0.0, "isotope": "61Ni", "quadrupole_coupling_size_MHz": 4.23, "highest_NQR_line_MHz": 2.12}, "Ni5": {"Vzz_1e21_V_per_m2": -1.52, "asymmetry": 0.32, "isotope": "61Ni", "quadrupole_coupling_size_MHz": 5.97, "highest_NQR_line_MHz": 3.04}, "Ni6": {"Vzz_1e21_V_per_m2": 1.15, "asymmetry": 0.51, "isotope": "61Ni", "quadrupole_coupling_size_MHz": 4.5, "highest_NQR_line_MHz": 2.35}, "Sb": {"Vzz_1e21_V_per_m2": 4.18, "asymmetry": 0.0, "Vzz_axis": "along c", "isotope": "121Sb", "quadrupole_coupling_size_MHz": 54.9, "highest_NQR_line_MHz": 16.5}}}, "structure": {"cell": {"a": 3.59, "c": 17.797}, "sites": [["Mn", "2g", 0, 0, 0.206], ["Mn", "2g", 0, 0, 0.4018], ["Ni", "1c", 0.5, 0.5, 0], ["Ni", "2e", 0, 0.5, 0.5], ["Ni", "2h", 0.5, 0.5, 0.2041], ["Ni", "2h", 0.5, 0.5, 0.4017], ["Ni", "4i", 0, 0.5, 0.1068], ["Ni", "4i", 0, 0.5, 0.3034], ["Sb", "1a", 0, 0, 0]], "relaxed_in": "r²SCAN", "starting_structure": "a calculated one from the Alexandria database"}, "ground_state": {"method": "r²SCAN", "program": "our DFT code", "energy_above_hull_meV_per_atom": 10, "magnetic_order": "ferromagnetic", "kind_of_order_is_decided_in_this_method": false}, "notes_on_the_results": {"notes": ["By Löwdin's projections, Sb's p orbital along the axis of Vzz holds 1.23 electrons, and the two across it 1.22 each on average. These counts move charge from anions to cations, so they compare only between sites with like neighbours, and to about 0.03 electron. In our tests an imbalance of under 0.2 electron followed the gradient poorly.", "The gradient at Ni1, Ni2, Ni3, Ni4, Ni5 and Ni6 is less sure than the known error says. In our repeats of gradients over 0.3 × 10²¹ V/m² that passed our other checks, our DFT code's and VASP's sizes differed by over a quarter at 17 of 48 sites of Ni and 12 of 44 of Ir, against 4% of all others.", "At Mn1, Mn2, Ni1, Ni2, Ni3, Ni4, Ni5 and Ni6, a coarser mesh of k-points may change the gradient by up to a quarter, or by 0.04 × 10²¹ V/m² where it is small.", "The remaining notes are on the crystal's structure and ground state.", "The magnetic order is undecided, since the lowest states are too close to rank with confidence."]}, "run_times": {"this_property": ["Our DFT code, r²SCAN single point with electric field gradients, 2 runs (20 atoms, spin-polarised): 2.1 min (392 k-points) and 3.9 min (800 k-points) on 16 vCPUs (Intel Xeon).", "Our DFT code, r²SCAN single point (20 atoms, 968 k-points, spin-polarised): 4.0 min on 16 vCPUs (Intel Xeon).", "Together these used 2.7 vCPU-hours."]}}